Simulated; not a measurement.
{"formula": "NaZn2AlSe4", "space_group": "I-42m", "property": "band gap", "method": {"name": "HSE06, without phonons or spin–orbit coupling, but for the values that name the coupling", "program": "dft", "known_error": "In our tests on 150 semiconductors to which it gave 1 to 4 eV, HSE06 missed the measured gap by 0.3 eV on average, and was up to about 1 eV too narrow in ionic ones."}, "notes": ["In our tests on 16 gaps under 4 eV, HSE06 with the coupling was 0.2 eV narrower than measured on average, and it can be 1 eV narrower in an ionic crystal."], "structure": {"cell": {"a": 5.963, "c": 10.886}, "sites": [["Na", "2a", 0, 0, 0], ["Zn", "4d", 0, 0.5, 0.25], ["Al", "2b", 0, 0, 0.5], ["Se", "8i", 0.2257, 0.2257, 0.3683]], "relaxed_in": "r²SCAN+rVV10", "starting_structure": "a calculated one from the Alexandria database"}, "values": {"band_gap_eV": 2.71, "gap_type": "direct", "valence_top_at": "Γ", "conduction_bottom_at": "Γ", "least_direct_gap_eV": 2.71, "band_gap_with_spin_orbit_eV": 2.62}, "ground_state": {"method": "r²SCAN+rVV10", "program": "dft", "energy_above_hull_meV_per_atom": 55, "band_gap_eV": 2.15, "magnetic_order": "none"}, "notes_on_the_results": {"notes": ["The gap with spin–orbit coupling is HSE06's, less the 0.09 eV that the coupling takes from the gap in r²SCAN on this structure."]}, "run_times": {"this_property": ["HSE06 single point with band energies (8 atoms, 75 k-points, bands at 7 k-points): 24 s on 16 vCPUs (AMD EPYC).", "r²SCAN single point, 2 runs (8 atoms): 8 s (75 k-points) and 12 s (200 k-points) on 4 vCPUs (Intel Xeon).", "r²SCAN single point with band energies, 2 runs (8 atoms, 75 k-points): 11 s (bands at 3 k-points) and 16 s (bands at 49 k-points) on 4 vCPUs (Intel Xeon).", "r²SCAN+SOC single point with band energies (8 atoms, 75 k-points, with a search for the band edges over many further k-points): 33 s on 16 vCPUs (Intel Xeon).", "Together these used 18 vCPU-minutes.", "Of these, the runs added for a study of the band edges with spin–orbit coupling (methods run: r²SCAN, r²SCAN+SOC) used 12 vCPU-minutes.", "A calculation may also rest on runs that weren't added for it."]}}